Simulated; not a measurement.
{"formula": "ZrCo6Ga6", "space_group": "Immm", "property": "magnetic moments under pressure", "method": {"name": "r²SCAN, from cells of slightly less and more volume with the shape and atoms relaxed, at 0 K", "program": "dft", "known_error": "In our tests of r²SCAN on three strongly magnetic metals, the net moment's fall with pressure was within 12% of the measured one in two of them, but three times too small in YFe₂, and in 29 crystals whose d ln m/d ln V was 1 or more, another meta-GGA found no magnetic order in half, and typically differed by a factor of two in the rest."}, "notes": ["The remaining notes are on the crystal's structure and ground state.", "r²SCAN can give a metal moments that are too large, or that the real one lacks, and can choose the wrong order."], "values": {"log_moment_slope_with_log_volume": 0.79, "hydrostatic_bulk_modulus_GPa": 151}, "structure": {"cell": {"a": 4.936, "b": 8.322, "c": 8.453}, "sites": [["Zr", "2a", 0, 0, 0], ["Co", "4h", 0, 0.2614, 0.5], ["Co", "8k", 0.25, 0.25, 0.25], ["Ga", "4g", 0, 0.3401, 0], ["Ga", "4i", 0, 0, 0.3443], ["Ga", "4j", 0.5, 0, 0.1844]], "relaxed_in": "r²SCAN", "starting_structure": "a calculated one from the Alexandria database"}, "ground_state": {"method": "r²SCAN", "program": "dft", "energy_above_hull_meV_per_atom": 0, "magnetic_order": "antiferromagnetic"}, "notes_on_the_results": {"notes": ["With 2% less and more volume (steps of 0.02 in ln V), and the shape and atoms relaxed, in the same magnetic order, the pressure changes by +3.17 and −2.89 GPa, which is a bulk modulus of 151 GPa. Each 1% of volume changes a by 0.35%, b by 0.33% and c by 0.32%.", "The integral of the spin density's size, which is 0.84 μB per atom, changes by −1.62% when squeezed and by +1.56% when stretched, so d ln m/d ln V is 0.79."]}, "run_times": {"this_property": ["r²SCAN relaxation in a fixed cell, 6 runs (26 atoms, 250 k-points, spin-polarised): from 74 s (3 steps) to 3.3 min (4 steps) on 16 vCPUs, summing to 13 min."]}}